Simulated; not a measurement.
{"formula": "Al17O21N3", "space_group": "P1", "property": "refractive index and optical absorption", "method": {"name": "r²SCAN by independent particles, moved to HSE06's gap, without excitons, local fields, phonons or spin–orbit coupling", "program": "dft", "known_error": "In our tests on 54 crystals with direct gaps over 1.2 eV, it missed the refractive index measured below the gap by 3% on average, while Abbe numbers were about a quarter too high, and absorption near the edge was often only half the measured."}, "notes": ["The remaining notes are on the crystal's structure and ground state.", "The gap in r²SCAN is typically 20 to 30% too narrow, by our tests."], "structure": {"cell": {"a": 5.656, "b": 7.923, "c": 9.642, "alpha": 66.23, "beta": 73, "gamma": 89.6}, "sites": [["Al", "1a", 0, 0, 0], ["Al", "1a", 0.0035, 0.9971, 0.5058], ["Al", "1a", 0.0824, 0.7012, 0.8335], ["Al", "1a", 0.1706, 0.1708, 0.6706], ["Al", "1a", 0.1809, 0.6571, 0.1637], ["Al", "1a", 0.2633, 0.6253, 0.5082], ["Al", "1a", 0.3358, 0.3366, 0.8489], ["Al", "1a", 0.3518, 0.3309, 0.3305], ["Al", "1a", 0.4191, 0.0327, 0.1677], ["Al", "1a", 0.5026, 0.9963, 0.5072], ["Al", "1a", 0.5951, 0.9652, 0.8413], ["Al", "1a", 0.6521, 0.6619, 0.6833], ["Al", "1a", 0.6692, 0.659, 0.1627], ["Al", "1a", 0.7441, 0.3687, 0.505], ["Al", "1a", 0.8243, 0.3295, 0.8465], ["Al", "1a", 0.8287, 0.8228, 0.3447], ["Al", "1a", 0.9234, 0.294, 0.1779], ["O", "1a", 0.0096, 0.2475, 0.002], ["O", "1a", 0.0145, 0.2391, 0.5029], ["O", "1a", 0.1457, 0.904, 0.1723], ["O", "1a", 0.1682, 0.4164, 0.1891], ["O", "1a", 0.1678, 0.4047, 0.6833], ["O", "1a", 0.1694, 0.9243, 0.6612], ["O", "1a", 0.3206, 0.089, 0.843], ["O", "1a", 0.3272, 0.0814, 0.3427], ["O", "1a", 0.338, 0.5754, 0.8327], ["O", "1a", 0.3429, 0.5828, 0.3256], ["O", "1a", 0.4944, 0.7577, 0.0202], ["O", "1a", 0.504, 0.2407, 0.9958], ["O", "1a", 0.6619, 0.4175, 0.6837], ["O", "1a", 0.6679, 0.4205, 0.1813], ["O", "1a", 0.6804, 0.9111, 0.6662], ["O", "1a", 0.6897, 0.9046, 0.1726], ["O", "1a", 0.8415, 0.0677, 0.3468], ["O", "1a", 0.8399, 0.5764, 0.8219], ["O", "1a", 0.8477, 0.595, 0.326], ["O", "1a", 0.9982, 0.7589, 0.5003], ["O", "1a", 1.0001, 0.7455, 0.0137], ["N", "1a", 0.4823, 0.2355, 0.5063], ["N", "1a", 0.5239, 0.7585, 0.506], ["N", "1a", 0.8615, 0.0945, 0.8358]], "relaxed_in": "r²SCAN", "starting_structure": "a calculated one from the Materials Project"}, "values": {"refractive_index_at_long_wavelengths": 1.74, "electronic_permittivity": 3.04, "refractive_index_at_589_nm": 1.76, "refractive_index_at_589_nm_by_polarisation": {"at 30° from c": 1.75, "at 52° from b": 1.76, "at 39° from a": 1.76}, "birefringence_at_long_wavelengths": 0.014, "birefringence_at_589_nm": 0.014, "abbe_number": 72, "onset_of_direct_absorption_at_1_per_μm_eV": 6.08, "onset_above_band_gap_eV": 0.21, "onset_of_direct_absorption_at_10_per_μm_eV": 7.86, "direct_absorption_at_589_nm_per_μm": 0, "efficiency_of_an_ideal_solar_cell_0.5_μm_thick_by_direct_absorption_percent": 0.0}, "ground_state": {"method": "r²SCAN", "program": "dft", "energy_above_hull_meV_per_atom": 52, "magnetic_order": "none"}, "notes_on_the_results": {"notes": ["Every transition is moved up by 0.90 eV, which makes the least direct gap 5.89 eV, as in HSE06. That is also its band gap, to within 0.02 eV.", "The transition across r²SCAN's least direct gap, at Γ, is weak: its Kane energy 2|p|²/m is 0.78 eV, as a mean over polarisations. The first transition at that point whose mean Kane energy is 1 eV or more lies 0.81 eV higher.", "Some polarisation reaches 1 per μm at 5.96 eV, and at 6.69 eV all of them do, a spread of 0.72 eV. The first polarisation lies at 49° from c and the last at 41° from a, 90° apart.", "The onsets share the error of HSE06's gap. In our tests on crystals other than halides to which it gave 4 to 6 eV, HSE06 missed 14 measured band gaps by 0.4 eV on average, nearly always too narrow, and 28 edges of absorption by as much, either way."]}, "run_times": {"this_property": ["HSE06 single point with band energies (41 atoms, 16 k-points, bands at 2 k-points): 3.4 min on 16 vCPUs (AMD EPYC).", "r²SCAN single point with independent-particle optics, 2 runs (41 atoms, 48 k-points): 22 s (1 k-point for the optics, 65 empty bands) and 7.4 min (95 empty bands) on 16 vCPUs (AMD EPYC).", "Together these used 3.0 vCPU-hours."]}}